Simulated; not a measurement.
{"formula": "Rb2AcNp2O7", "space_group": "P2_1", "property": "Mössbauer parameters", "of": {"nucleus": "237Np"}, "method": {"name": "r²SCAN", "program": "dft", "known_error": "In our tests its isomer shifts missed 6 measured ones by 6 mm/s on average, of a range of 92."}, "notes": ["The parameters are for atoms at rest. They are calculated with harder PAW data than usual. Velocities are for the γ ray of 59.54 keV. They are calculated without the U, on the structure and in the magnetic order that r²SCAN+U gave. The coupling is eQVzz, for the ground level's tabulated quadrupole moment Q of +3886 mb (Stone, IAEA, INDC(NDS)-0833, 2021). A site's number counts its element's sites in the structure's order.", "The isomer shift is against NpAl₂, from the density at the nucleus by a straight line that is fitted to the measured shifts of 6 sites. So few sites, of which only one is in a metal, make the known error itself unsure. The one of Np(VI) was missed by 16 mm/s when it was left out of the fit. We haven't compared this nucleus's calculated couplings with measured ones.", "Spin–orbit coupling is left out, which can move the gradients at and beside Np. In our tests it moved some heavy elements' by next to nothing, and Bi's in Bi₂Se₃ by over half.", "The gradients are those of the magnetic state, whose order, uneven filling of the orbitals or slight distortion can give a site a gradient or an asymmetry that the structure's symmetry forbids.", "The remaining notes are on the crystal's structure and ground state.", "The ground state's moments on neptunium are the spins alone, without the orbital moments that spin–orbit coupling brings. The real moments on neptunium, and their order, may be quite different, or they may vanish.", "With spin–orbit coupling a gap in r²SCAN+U is usually too narrow, so it needn't be nearer the real one than the gap without.", "r²SCAN+U can choose the wrong magnetic order, or give one to a crystal that really has none.", "With a U, an order of the f orbitals can distort a crystal far more than it really does."], "caution": "The crystal's structure or ground state is in some doubt; see the notes after the results.", "structure": {"cell": {"a": 6.138, "b": 6.159, "c": 12.004, "beta": 104.66}, "sites": [["Rb", "2a", 0.0462, 0, 0.1072], ["Rb", "2a", 0.4447, 0.0002, 0.8909], ["Ac", "2a", 0.2605, 0.0373, 0.5001], ["Np", "2a", 0.1479, 0.5013, 0.3142], ["Np", "2a", 0.3471, 0.5028, 0.6964], ["O", "2a", 0.031, 0.689, 0.6861], ["O", "2a", 0.096, 0.5124, 0.1469], ["O", "2a", 0.1534, 0.1887, 0.6852], ["O", "2a", 0.1693, 0.4797, 0.4918], ["O", "2a", 0.4001, 0.7765, 0.3643], ["O", "2a", 0.4567, 0.2823, 0.3637], ["O", "2a", 0.4719, 0.5099, 0.8704]], "relaxed_in": "r²SCAN+U (U = 1 eV on Np)", "starting_structure": "a calculated one from the Alexandria database"}, "values": {"sites": {"Np1": {"isomer_shift_mm_per_s": -34, "quadrupole_coupling_mm_per_s": null}, "Np2": {"isomer_shift_mm_per_s": -8, "quadrupole_coupling_mm_per_s": null}}, "mean_isomer_shift_mm_per_s": -21}, "ground_state": {"method": "r²SCAN+U", "program": "dft", "energy_above_hull_meV_per_atom": 11, "magnetic_order": "antiferromagnetic", "kind_of_order_is_decided_in_this_method": false}, "notes_on_the_results": {"notes": ["At Np1 the calculation gives a quadrupole coupling eQVzz of +32.94 mm/s, from Vzz = +16.8 towards a neighbouring O and η = 0.20, with Vzz in 10²¹ V/m².", "At Np2 the calculation gives a quadrupole coupling eQVzz of +15.81 mm/s, from Vzz = +8.08 at 21° to its shortest bond (to O) and η = 0.92, with Vzz in 10²¹ V/m².", "No quadrupole coupling is given as a value, since the f shell may be partly filled, and this calculation can't be relied on for which of its orbitals are filled.", "No hyperfine field is given, since at Np it usually comes mostly from the 5f electrons' orbital moment, which needs spin–orbit coupling.", "The remaining notes are on the crystal's structure and ground state.", "The crystal's relaxation began in space group I4/mmm with 12 atoms in the primitive cell, and didn't keep that symmetry.", "The magnetic order is undecided, since the lowest states are too close to rank with confidence.", "The gap depends on the order: in r²SCAN+U and on the same k-points, another state, with a net moment of 5.0 μB per formula unit, has a gap that is 0.09 eV narrower.", "Against the structure on which the magnetic orders were first compared, the lowest one's relaxation shifts atoms by up to 0.49 Å.", "The electrons with a U may settle in several states, and this is the lowest that a search found in this cell."]}, "run_times": {"this_property": ["r²SCAN single point, 2 runs (48 atoms, spin-polarised): 4.4 min (12 k-points) and 19 min (48 k-points) on 16 vCPUs (Intel Xeon).", "r²SCAN single point with electric field gradients (48 atoms, 48 k-points, spin-polarised, 800 eV cutoff): 14 min on 32 vCPUs (AMD EPYC).", "Together these used 14 vCPU-hours."]}}